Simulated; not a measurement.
{"formula": "Ti3Zn", "space_group": "Pm-3n", "property": "Bader charges", "method": {"name": "r²SCAN, with Bader's analysis of the density", "program": "our DFT code", "known_error": "In our tests on over 100 crystals, our DFT code's and VASP's mean charges of an element differed by 0.01 e in the median, and by about 0.3 e at most, in perchlorates, where our DFT code's match a calculation with all the electrons."}, "notes": ["A Bader charge is not an oxidation state: in a salt it's usually smaller, and in an alloy it also counts how the atoms share the space.", "Our own script averages the atoms' charges, and gives any maximum of the density on a bond between two like atoms of a non-metal or metalloid to those atoms.", "Electrons between the atoms, as in an electride, count as an atom's unless the density has a maximum there."], "caution": "The crystal's structure or ground state is in some doubt; see the notes after the results.", "structure": {"cell": {"a": 5.036}, "sites": [["Ti", "6c", 0.25, 0, 0.5], ["Zn", "2a", 0, 0, 0]], "relaxed_in": "r²SCAN", "starting_structure": "a calculated one from the Open Quantum Materials Database"}, "values": {"mean_charges_e": {"Ti": 0.57, "Zn": -1.71}, "mean_basin_volumes_Å3": {"Ti": 14.0, "Zn": 21.8}}, "ground_state": {"method": "r²SCAN", "program": "our DFT code", "energy_above_hull_meV_per_atom": 10, "magnetic_order": "antiferromagnetic", "kind_of_order_is_decided_in_this_method": false}, "notes_on_the_results": {"notes": ["The remaining notes are on the crystal's structure and ground state.", "The magnetic order is undecided, since the lowest states are too close to rank with confidence. DFT often gives a metal weak moments that the real one lacks, so this one's may not be real."]}, "run_times": {"this_property": ["Our DFT code, r²SCAN single point with Bader charges (16 atoms, 432 k-points, spin-polarised): 35 s on 16 vCPUs (AMD EPYC)."]}}